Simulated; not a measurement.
{"formula": "NpCm2O6", "space_group": "P-3m1", "property": "band gap", "method": {"name": "HSE06, without phonons or spin–orbit coupling", "program": "dft", "known_error": "In our tests on four magnetic dioxides of actinides, HSE06 missed the measured gap by 0.3 eV on average."}, "notes": ["Whether the gap is direct is judged in the zone of the magnetic cell, which is twice as large as the crystal's primitive cell and folds its bands.", "HSE06 with spin–orbit coupling isn't set up here for magnets.", "Spin–orbit coupling, which is left out, splits a partly filled f shell, and may change this gap markedly.", "The remaining notes are on the crystal's structure and ground state.", "Nearly all the compounds of Cm from which the hull is built are copies of like elements' compounds, so a missing competing phase is likelier than usual.", "A partly filled 5f shell has several states in r²SCAN, and a calculation can end in one that is up to 0.1 eV per atom above the lowest, with another gap and another ranking of the magnetic orders.", "The ground state's moments on neptunium are the spins alone, without the orbital moments that spin–orbit coupling brings. The real moments on neptunium, and their order, may be quite different, or they may vanish.", "r²SCAN puts the filled 5f levels of neptunium too high and the empty ones too low, so the real gap may be much wider than r²SCAN's, as it was by 1.5 to 2 eV in our tests of three dioxides.", "The ground state's two gaps alone don't show whether spin–orbit coupling has inverted the bands.", "r²SCAN can choose the wrong magnetic order, or give one to a crystal that really has none."], "caution": "The crystal's structure or ground state is in some doubt; see the notes after the results.", "values": {"band_gap_eV": 1.98, "gap_type": "direct", "least_direct_gap_eV": 1.98, "band_gap_with_spin_orbit_eV": null}, "structure": {"cell": {"a": 3.907, "c": 9.246}, "sites": [["Np", "1a", 0, 0, 0], ["Cm", "2d", "1/3", "2/3", 0.3385], ["O", "2c", 0, 0, 0.2108], ["O", "2d", "1/3", "2/3", 0.0569], ["O", "2d", "1/3", "2/3", 0.5941]], "relaxed_in": "r²SCAN", "starting_structure": "a guess, made by putting other elements into another crystal's structure, with its cell estimated from like compounds, by learned potentials and a fit to DFT's volumes"}, "ground_state": {"method": "r²SCAN", "program": "dft", "energy_above_hull_meV_per_atom": 0, "band_gap_eV": 0.48, "band_gap_with_spin_orbit_eV": 0.16, "magnetic_order": "antiferromagnetic", "kind_of_order_is_decided_in_this_method": false}, "notes_on_the_results": {"notes": ["The remaining notes are on the crystal's structure and ground state.", "The magnetic order is undecided, since the lowest states are too close to rank with confidence.", "The gap depends on the order: in r²SCAN and on the same k-points, another state, with a net moment of 15.0 μB per formula unit, has a gap that is 0.28 eV narrower.", "In its magnetic order, a distortion strains the crystal by up to 3.0% and shifts atoms by up to 0.05 Å, which is averaged out in the structure that is given."]}, "run_times": {"this_property": ["HSE06 single point with band energies, 2 runs (18 atoms, 36 k-points, bands at 7 k-points, spin-polarised): 12 to 14 min each on 16 vCPUs (Intel Xeon).", "PBEsol+U single point, 2 runs (18 atoms, 18 k-points, spin-polarised): 41 to 53 s each on 4 vCPUs (Intel Xeon).", "PBEsol+U search for the lowest filling of the orbitals (18 atoms, 18 k-points, spin-polarised, light settings): 8.3 min on 4 vCPUs (Intel Xeon).", "Together these used 7.4 vCPU-hours."]}}